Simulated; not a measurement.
{"formula": "CsZnMnCl5", "space_group": "C2/c", "property": "effective masses", "method": {"name": "r²SCAN+U+rVV10 without spin–orbit coupling or phonons, as the bare bands' conductivity masses, averaged over each edge's carriers at 300 K", "program": "The DFT code and BoltzTraP2 26.3.1"}, "notes": ["A carrier's mass is the harmonic mean over directions.", "The distance to the next band is the least at one k-point, among the states within 0.1 eV of the edge.", "The moments are held in their order, which a real crystal may have lost at 300 K. Another order, even of nearly the same energy, can halve or double a heavy mass.", "These masses can depend strongly on the U, and with the same U two codes differed by a quarter in one of our tests. Real carriers in such a crystal may hop as small polarons, which are left out.", "The remaining notes are on the crystal's structure and ground state.", "In our tests on five chlorides and bromides, the gap in r²SCAN with a U was up to 1.5 eV too narrow.", "r²SCAN+U+rVV10 can choose the wrong magnetic order, or give one to a crystal that really has none."], "caution": "Some of these results are doubtful; see the notes after them.", "structure": {"cell": {"a": 8.85, "b": 11.838, "c": 9.155, "beta": 111.82}, "sites": [["Cs", "4e", 0, 0.3498, 0.25], ["Zn", "4e", 0, 0.6933, 0.25], ["Mn", "4a", 0, 0, 0], ["Cl", "4e", 0, 0.0652, 0.25], ["Cl", "8f", 0.1032, 0.1981, 0.6048], ["Cl", "8f", 0.1951, 0.4132, 0.9338]], "relaxed_in": "r²SCAN+U+rVV10 (U = 1.7 eV on Mn)", "starting_structure": "a calculated one from the Alexandria database"}, "values": {"electron_mass_mₑ": 0.54, "electron_masses_by_direction_mₑ": {"at 10° from the normal to the ab plane": 0.48, "along b": 0.51, "at 10° from a": 0.64}, "electron_density_of_states_mass_mₑ": 0.51, "effective_density_of_conduction_states_at_300_K_per_cm3": 9.3e+18, "distance_to_the_next_conduction_band_of_its_spin_eV": 0.41, "hole_mass_mₑ": 6.0, "hole_masses_by_direction_mₑ": {"at 2° from c": 2.3, "along b": 28, "at 2° from the normal to the bc plane": 37}, "hole_density_of_states_mass_mₑ": 6.5, "effective_density_of_valence_states_at_300_K_per_cm3": 4.2e+20, "distance_to_the_next_valence_band_of_its_spin_eV": 0.0}, "ground_state": {"method": "r²SCAN+U+rVV10", "program": "dft", "energy_above_hull_meV_per_atom": 43, "magnetic_order": "antiferromagnetic"}, "notes_on_the_results": {"notes": ["The magnetic cell is twice as large as the crystal's primitive cell. That folds the bands, so the next band can be the same one, brought from another wavevector."], "on_the_method": {"known_error": "We have no test on magnets or on bands as narrow as its holes', whose masses depend strongly on the functional and the U, and whose real carriers often hop as small polarons."}}, "run_times": {"this_property": ["r²SCAN+U+rVV10 single point with band energies, 5 runs (32 atoms, 48 k-points, spin-polarised): from 40 s (bands at 22 k-points) to 7.0 min (bands at 320 k-points) on 16 vCPUs, summing to 22 min.", "BoltzTraP2, band interpolation and Boltzmann transport (32 atoms, 8 bands, 268 irreducible k-points): 3 s on 4 vCPUs (AMD EPYC).", "Together these used 5.8 vCPU-hours."]}}